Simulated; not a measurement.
{"formula": "Ag2SnSiTe4", "space_group": "Fmm2", "property": "spin–orbit splittings at the band edges", "method": {"name": "r²SCAN with spin–orbit coupling", "program": "dft", "known_error": "In our tests on 11 semiconductors with no atom heavier than tellurium, r²SCAN's split-off energies were typically 5% under the measured ones (in Carrier and Wei, arXiv:cond-mat/0403409), while its gaps are usually too narrow, and its spin splittings have had only one test against measurement (Sakano et al., arXiv:1205.3005)."}, "notes": ["The bands, and so the gap, were made self-consistent with spin–orbit coupling, with no atom moved.", "Coordinates of k are in the reciprocal axes of the conventional cell.", "The remaining notes are on the crystal's structure and ground state.", "r²SCAN+rVV10 puts Cu's and Ag's filled d levels too high, so such a compound's gap is typically 0.6 to 1.1 eV too narrow, and can close."], "caution": "Some of these results are doubtful; see the notes after them.", "structure": {"cell": {"a": 8.393, "b": 10.128, "c": 11.712}, "sites": [["Ag", "8b", 0.25, 0.25, 0], ["Sn", "4a", 0, 0, 0.2207], ["Si", "4a", 0, 0, 0.7647], ["Te", "8c", 0, 0.2112, 0.6557], ["Te", "8d", 0.2421, 0, 0.8972]], "relaxed_in": "r²SCAN+rVV10", "starting_structure": "a calculated one from the Alexandria database"}, "values": {"r²SCAN_gap_without_the_coupling_eV": 0.5, "r²SCAN_gap_with_the_coupling_eV": 0.41, "valence_top_at": "near k = (0.02, 0, 0)", "conduction_bottom_at": "near k = (1, 0.02, 0)", "valence_spin_splitting_meV": 20, "valence_spin_splitting_coefficient_α_eV_Å": 0.64, "conduction_spin_splitting_meV": 12, "conduction_spin_splitting_coefficient_α_eV_Å": 0.45}, "ground_state": {"method": "r²SCAN+rVV10", "program": "dft", "energy_above_hull_meV_per_atom": 71, "magnetic_order": "none"}, "notes_on_the_results": {"notes": ["r²SCAN's gap with the coupling, 0.41 eV, is well under HSE06's with spin–orbit coupling, 0.69, which can make the spin splittings many times too large.", "Without the coupling, neither edge is a threefold level that lies clear of the other bands, so no split-off energy is given.", "Spins at the valence edge: the band's two branches lie 20 meV apart. The edge lies 0.016 Å⁻¹ from Γ, where time reversal makes them meet, and 4.8 meV higher than the band there. Near Γ they part by 2αk, with a linear coefficient α of 0.64 eV Å along [1 0 0], 0.08 along [0 1 0], and next to nothing at right angles to both. The spins keep mostly to one axis, along [0 1 0]. Their component along it makes up 99% of their squared length, with each direction of k weighted by its splitting squared. Rashba's pattern makes up 60% of the spins' squared length, with the same weights.", "Spins at the conduction edge: the band's two branches lie 12 meV apart. The edge lies 0.013 Å⁻¹ from the zone-boundary point k = (1, 0, 0), where time reversal makes them meet, and 3.4 meV lower than the band there. Near that point they part by 2αk, with a linear coefficient α of 0.45 eV Å along [0 1 0], 0.10 along [1 0 0], and next to nothing at right angles to both. The spins keep mostly to one axis, along [1 0 0]. Their component along it makes up 95% of their squared length, with each direction of k weighted by its splitting squared. Rashba's pattern makes up 72% of the spins' squared length, with the same weights."]}, "run_times": {"this_property": ["r²SCAN single point, 2 runs (8 atoms): 12 s (36 k-points) and 27 s (192 k-points) on 4 vCPUs (AMD EPYC).", "r²SCAN single point with band energies, 2 runs (8 atoms, 105 k-points): 20 s (bands at 15 k-points) and 49 s (bands at 95 k-points) on 4 vCPUs (AMD EPYC).", "r²SCAN+SOC single point with band energies (8 atoms, 4×4×4 k-mesh, with a search for the band edges over many further k-points): 34 s on 16 vCPUs (AMD EPYC).", "Together these used 16 vCPU-minutes."]}}